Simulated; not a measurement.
{"property": "local vibrational modes of a defect", "host": "bulk 2H-WSe₂", "formula": "WSe2", "defect": "N on a site of Se paired with Ta on a site of W", "symbol": "N_Se–Ta_W", "charge": "0", "space_group_of_the_host": "P6_3/mmc", "series": ["Local modes of N on a site of Se paired with another defect, in bulk 2H-WSe₂", "Local modes of N_Se–Ta_W in bulk 2H-WSe₂, by charge", "Local modes of N_Se–Ta_W(0) across hosts"], "method": "Every value is calculated by DFT, and not measured, in the plane-wave PAW program VASP 6.6.1, and is in the meta-GGA r²SCAN unless it's under another method's name. The cell has 72 sites, on the measured lattice (Schutte et al., Journal of Solid State Chemistry, 1987, doi:10.1016/0022-4596(87)90057-0), with one mean-value k-point, a cutoff of 500 eV and the PAW files N_GW_new, Se_GW, Ta_sv_GW and W_sv_GW. Each run began with a rough one in PBEsol. The form and spin that it starts from were the lowest at this charge in HSE06, in a search of many sites, shapes and spins in our DFT code, on an earlier build, in which this charge is stable for some Fermi levels. That leaves out states whose carrier spreads into the host's bands. Such a search misses a lower form in about 4% of cases. r²SCAN relaxed that start, and moved the light atom (N#1) by ±0.02 Å along three axes. The other force constants began as the perfect supercell's in r²SCAN, with guessed springs for new bonds. Those that a local mode needs were then calculated, by further moves along it, until at least 95% of it lay along calculated moves. That analysis is by our own code. To compare methods, the screened hybrid HSE06 and the GGAs PBEsol and RPBE were each set to relax the defect in that cell, and to move it there along the highest of those modes, up to three (only the highest of a degenerate set), allowing for a small change in their shape. All keep that one lattice. Each method's own would change its values. There is no dispersion term, spin–orbit coupling, temperature or zero-point expansion of the lattice.", "lab_check": "For modes of heavier atoms, r²SCAN passed a check against 45 measured lines in semiconductors, with none in an oxide. It found no mode for one. Its harmonic values of the rest were 2.0% off on average and 9% at worst, and its changes between defects in one host were 8% off, with the right sign in 269 of the 270 that were over 3%. HSE06 was about 2% off, and PBEsol and RPBE 3 to 4% too low. Over both H and heavier atoms, 45 isotope shifts were 4.6% off. Most of the measured lines were read in abstracts, reviews and tables, and no mode in a gap of the host's bands was among them.", "known_error": "In 95 defects in oxides, nitrides and other crystals with wide gaps, a cell of about twice this size changed local modes by 0.5% on average and 2.6% at most, but for one that relaxed otherwise. A 2×2×2 k-mesh changed those of about 120 defects by 0.2% on average and 3% at most. Harder PAW files at 950 eV changed 115 defects' modes by 0.5% on average and 7% at most. Moving every atom changed three defects' by at most 0.2%. A mode near a band's edge can count as local in one cell and not in another, and one can be missed if it's weakly localised, above all in a gap, or if it lies mostly on a displaced neighbour. Under 1,000 cm⁻¹ HSE06's values, which come from its forces, are now and then rough. ", "definitions": "A local mode here lies outside the perfect crystal's phonon bands (over 1% above their top, or in a gap and 2.5% clear of them), and has at least 30% of its kinetic energy on the light atoms and their neighbours. The defect's other atoms may have modes of their own, which are given apart, and only where they were calculated and lie over 2% above the bands. The point group is that of the atoms within about 3 Å of the defect, to 0.05 Å. Modes that it makes degenerate are given as one, at their mean, since the cell's shape and its k-points can split them, and can lower the point group too. Wavenumbers are harmonic unless they're called anharmonic, and are for each element's commonest isotope. Whether a mode shows in infrared absorption or Raman scattering isn't calculated. A light atom's force constants and own wavenumbers are with every other atom held, along its three principal axes, and aren't lines of a spectrum. Its quartiles are those of the wavenumbers among which its kinetic energy along that axis is shared once all atoms move. Inside the host's bands these are rough, since they rest mostly on the perfect crystal's force constants, and are no sharp lines. A small v is a vacancy.", "structure_in_r²SCAN": {"shape": "One N lies 0.76 Å from a 3-fold site of Se, with 2 W at 1.99 Å and 1 Ta at 2.01 Å. One Ta lies on a 6-fold site of W, with 1 N at 2.01 Å, 5 Se at 2.57 to 2.62 Å and 4 W at 3.09 to 3.31 Å. Those two atoms are 2.01 Å apart.", "point_group": "Cs", "atoms_Å": {"N#1": "0.000 0.000 0.000", "W#2": "-1.529 0.872 -0.926", "W#3": "-0.010 -1.763 -0.929", "Ta#4": "1.560 0.901 -0.901"}, "largest_force_left_eV/Å": 0.01}, "electrons_in_r²SCAN": {"net_spin_μB": 0, "least_gap_within_one_spin_at_the_k_point_eV": 0.53, "energies_of_other_net_spins_above_it_unrelaxed_eV": {"2 μB": 0.43}}, "top_of_the_host's_phonon_bands_in_r²SCAN": "313 cm⁻¹, from the force constants of a perfect cell of 120 sites. Those lack the long-range field of the longest longitudinal optical waves, which may lie higher, or in a gap. Without that field a gap among the optical bands can also close, and a mode in it then isn't listed.", "local_modes": [{"r²SCAN_wavenumber_cm⁻¹": 616, "degeneracy": 1, "lies": "97% above the host's phonon bands", "shares_of_its_kinetic_energy": {"N#1": 0.96}, "moves_for_a_longest_of_1": {"N#1": "-0.82 -0.43 -0.39"}, "changes_of_bonds_with_those_moves": {"N#1–W#2": -0.65, "N#1–W#3": -0.59, "N#1–Ta#4": 0.67}, "direction_of_N#1's_move": "67° from the c axis", "isotopes_in_r²SCAN": [{"change": "¹⁵N in place of ¹⁴N at N#1", "wavenumber_cm⁻¹": 596, "shift_cm⁻¹": -20.1}], "by_method_cm⁻¹": {"r²SCAN": 616, "HSE06": 624, "PBEsol": 609, "RPBE": 596}, "methods'_range_as_%_of_their_mean": 4.5}, {"r²SCAN_wavenumber_cm⁻¹": 596, "degeneracy": 1, "lies": "90% above the host's phonon bands", "shares_of_its_kinetic_energy": {"N#1": 0.94, "Ta#4": 0.03}, "moves_for_a_longest_of_1": {"N#1": "-0.34 -0.20 0.92"}, "changes_of_bonds_with_those_moves": {"N#1–W#2": 0.28, "N#1–W#3": 0.28, "N#1–Ta#4": 0.81}, "direction_of_N#1's_move": "23° from the c axis", "isotopes_in_r²SCAN": [{"change": "¹⁵N in place of ¹⁴N at N#1", "wavenumber_cm⁻¹": 577, "shift_cm⁻¹": -19.0}], "by_method_cm⁻¹": {"r²SCAN": 596, "HSE06": 605, "PBEsol": 583, "RPBE": 574}, "methods'_range_as_%_of_their_mean": 5.3}, {"r²SCAN_wavenumber_cm⁻¹": 559, "degeneracy": 1, "lies": "79% above the host's phonon bands", "shares_of_its_kinetic_energy": {"N#1": 0.97}, "moves_for_a_longest_of_1": {"N#1": "-0.47 0.88 0.02"}, "changes_of_bonds_with_those_moves": {"N#1–W#2": -0.77, "N#1–W#3": 0.82}, "direction_of_N#1's_move": "89° from the c axis", "isotopes_in_r²SCAN": [{"change": "¹⁵N in place of ¹⁴N at N#1", "wavenumber_cm⁻¹": 541, "shift_cm⁻¹": -18.3}], "by_method_cm⁻¹": {"r²SCAN": 559, "HSE06": 550, "PBEsol": 563, "RPBE": 544}, "methods'_range_as_%_of_their_mean": 3.4}, {"r²SCAN_wavenumber_cm⁻¹": 164, "degeneracy": 1, "lies": "in the gap between the host's phonon bands, from 147 to 175 cm⁻¹", "motion": "It's mostly a motion of other atoms, with under a tenth of its kinetic energy on N#1.", "shares_of_its_kinetic_energy": {"Ta#4": 0.23, "W#2": 0.2, "W#3": 0.19}, "moves_for_a_longest_of_1": {"N#1": "0.08 0.10 -0.94", "W#2": "-0.79 0.50 -0.04", "W#3": "0.05 -0.90 -0.06", "Ta#4": "0.87 0.49 -0.04"}, "changes_of_bonds_with_those_moves": {"N#1–W#2": 0.43, "N#1–W#3": 0.47, "N#1–Ta#4": 0.38}}], "light_atoms_in_r²SCAN": [{"atom": "N#1", "neighbours_Å": {"W#2": 1.989, "W#3": 1.993, "Ta#4": 2.014}, "principal_axes": [{"axis": "-0.84 -0.44 -0.30", "force_constant_eV/Å²": 18.9, "own_wavenumber_cm⁻¹": 606, "quartiles_cm⁻¹": [620, 620, 620]}, {"axis": "-0.26 -0.16 0.95", "force_constant_eV/Å²": 17.3, "own_wavenumber_cm⁻¹": 580, "quartiles_cm⁻¹": [600, 600, 600]}, {"axis": "-0.47 0.88 0.02", "force_constant_eV/Å²": 15.6, "own_wavenumber_cm⁻¹": 550, "quartiles_cm⁻¹": [560, 560, 560]}]}], "bonds_by_method_Å": {"mean from N#1 to W#2 and W#3": {"r²SCAN": 1.991, "HSE06": 1.983, "PBEsol": 1.989, "RPBE": 2.004}}, "host_crystal": {"primitive_cell_Å": ["3.2820 0.0000 0.0000", "-1.6410 2.8423 0.0000", "0.0000 0.0000 12.9600"], "supercell_matrices": {"72 sites": [[-2, 2, 0], [-4, -2, 0], [1, 0, 1]]}}, "run_times": ["r²SCAN relaxation, force constants and local modes, in VASP, in the small cell (72 atoms): 2,665 s on 16 vCPUs (AMD EPYC).", "HSE06 relaxation and displacements, in VASP, in the small cell (72 atoms): 4,769 s on 32 vCPUs (AMD EPYC).", "PBEsol relaxation and displacements, in VASP, in the small cell (72 atoms): 489 s on 16 vCPUs (AMD EPYC).", "RPBE relaxation and displacements, in VASP, in the small cell (72 atoms): 908 s on 16 vCPUs (Intel Xeon).", "r²SCAN single point at another spin, in VASP, in the small cell (72 atoms): 204 s on 32 vCPUs (AMD EPYC)."]}